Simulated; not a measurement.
{"formula": "C30H18N6O4S12", "space_group": "P-1", "property": "band gap", "method": {"name": "HSE06, without phonons or spin–orbit coupling, but for the values that name the coupling", "program": "dft", "known_error": ""}, "notes": ["Coordinates of k are in the reciprocal axes of the conventional cell."], "structure": {"cell": {"a": 9.623, "b": 10.22, "c": 10.485, "alpha": 93.12, "beta": 114.59, "gamma": 110.49}, "sites": [["C", "2i", 0.0387, 0.1809, 0.1412], ["C", "2i", 0.0609, 0.8443, 0.6624], ["C", "2i", 0.1364, 0.2083, 0.0744], ["C", "2i", 0.1577, 0.5352, 0.8392], ["C", "2i", 0.2026, 0.8908, 0.7897], ["C", "2i", 0.2129, 0.5665, 0.9843], ["C", "2i", 0.2496, 0.9557, 0.5298], ["C", "2i", 0.2575, 0.2556, 0.897], ["C", "2i", 0.3587, 0.6859, 0.3575], ["C", "2i", 0.3725, 0.528, 0.5238], ["C", "2i", 0.383, 0.9169, 0.6388], ["C", "2i", 0.394, 0.2967, 0.0278], ["C", "2i", 0.4271, 0.593, 0.4272], ["C", "2i", 0.4354, 0.6407, 0.9467], ["C", "2i", 0.4484, 0.4278, 0.5996], ["H", "2i", 0.0333, 0.483, 0.7498], ["H", "2i", 0.1474, 0.5505, 0.0478], ["H", "2i", 0.2516, 0.9445, 0.4265], ["H", "2i", 0.2624, 0.2673, 0.7967], ["H", "2i", 0.2671, 0.0652, 0.5659], ["H", "2i", 0.292, 0.5634, 0.7169], ["H", "2i", 0.3555, 0.8038, 0.6069], ["H", "2i", 0.4633, 0.6597, 0.1579], ["H", "2i", 0.5063, 0.9839, 0.6502], ["O", "2i", 0.2693, 0.5515, 0.5524], ["O", "2i", 0.3953, 0.368, 0.6803], ["N", "2i", 0.3031, 0.7616, 0.2967], ["N", "2i", 0.297, 0.5817, 0.8183], ["N", "2i", 0.3842, 0.632, 0.0485], ["S", "2i", 0.0404, 0.8313, 0.4881], ["S", "2i", 0.0627, 0.1822, 0.8873], ["S", "2i", 0.1275, 0.2024, 0.3283], ["S", "2i", 0.18, 0.8918, 0.9479], ["S", "2i", 0.3538, 0.2621, 0.1742], ["S", "2i", 0.41, 0.9575, 0.8201]], "relaxed_in": "r²SCAN+rVV10", "starting_structure": "a measured one from the Crystallography Open Database"}, "values": {"band_gap_eV": 1.06, "gap_type": "indirect, but nearly direct", "valence_top_at": "zone-boundary point k = (0.5, 0, −0.5)", "conduction_bottom_at": "zone-boundary point k = (0, 0, 0.5)", "least_direct_gap_eV": 1.08, "least_direct_gap_at": "zone-boundary point k = (0.5, 0, −0.5)", "band_gap_with_spin_orbit_eV": 1.06}, "ground_state": {"method": "r²SCAN+rVV10", "program": "dft", "energy_above_hull_meV_per_atom": 295, "band_gap_eV": 0.4, "magnetic_order": "none"}, "notes_on_the_results": {"notes": ["Spin–orbit coupling doesn't change the gap in r²SCAN on this structure, and so is taken not to change HSE06's."]}, "run_times": {"this_property": ["HSE06 single point with band energies (70 atoms, 8 k-points, bands at 5 k-points): 24 s on 32 vCPUs (AMD EPYC).", "r²SCAN single point, 2 runs (70 atoms): 6 s (12 k-points) and 15 s (48 k-points) on 16 vCPUs (AMD EPYC).", "r²SCAN single point with band energies, 3 runs (70 atoms, 36 k-points): from 17 s (bands at 30 k-points) to 39 s (bands at 126 k-points) on 16 vCPUs (AMD EPYC), summing to 81 s.", "r²SCAN+SOC single point with band energies (70 atoms, 3×3×3 k-mesh, with a search for the band edges over many further k-points): 31 s on 16 vCPUs (AMD EPYC).", "Together these used 48 vCPU-minutes.", "Of these, the runs added for a study of the band edges with spin–orbit coupling (methods run: r²SCAN, r²SCAN+SOC) used 35 vCPU-minutes.", "A calculation may also rest on runs that weren't added for it."]}}